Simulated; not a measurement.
{"formula": "Cu2B2SeS3", "space_group": "C2", "property": "point defect", "of": {"defect": "N on S's site", "site": ["S", "2b", 0, 0.7168, 0.5]}, "method": {"name": "r²SCAN supercell at one k-point, searched from several starting structures in PBEsol, corrected for its size, and set against HSE06's band edges", "program": "VASP 6.6.1, with our DFT code for the band edges and the permittivity, and pydefect 0.10.1 for the correction", "known_error": "Twenty-four acceptors' levels were 0.26 eV from measured ones on average, and mostly too deep; formation energies were 0.5 eV off for Schottky and Frenkel pairs, nearly all in halides, and a like calculation of neutral oxygen vacancies was 0.8 eV off."}, "notes": ["Charges from +1 to −1 were calculated, in a supercell of 64 atoms whose images lie 10.2 Å apart. There, at one mean-value k-point, away from Γ, VASP relaxed eleven defect structures with PBEsol, and then, with r²SCAN, the best at each charge that the defect held. A relaxation stops, often at its first step in the second functional, once it is predicted to gain under 4 meV more in the first or 8 meV in the second, and that gain is counted. One that runs out of steps may have up to 50 meV left. The size correction (after Kumagai and Oba) uses a static permittivity of 9.2 to 9.5 by axis. Of two sites it is on the one that is lowest at a charge of −1, by 0.02 eV in PBEsol. Its other charges were started only there, and on another site its levels may differ.", "N₂ is taken as no richer than at 1000 K and 1 bar, and all else is at 0 K.", "The remaining notes are on the crystal's structure and ground state.", "r²SCAN puts Cu's and Ag's filled d levels too high, so such a compound's gap is typically 0.6 to 1.1 eV too narrow, and can close."], "caution": "Some of these results are doubtful; see the notes after them.", "structure": {"cell": {"a": 10.436, "b": 5.014, "c": 5.116, "beta": 118.37}, "sites": [["Cu", "4c", 0.1335, 0, 0.8728], ["B", "4c", 0.1283, 0.5226, 0.3879], ["Se", "2a", 0, 0.3104, 0], ["S", "2b", 0, 0.7168, 0.5], ["S", "4c", 0.2499, 0.7674, 0.3059]], "relaxed_in": "r²SCAN", "starting_structure": "a calculated one from the Open Quantum Materials Database"}, "values": {"host_band_gap_eV": 2.57, "stable_charges": [0, -1], "transition_levels": [{"charges": "0/-1", "above_valence_band_eV": 0.09, "below_conduction_band_eV": 2.48, "kind": "shallow acceptor"}], "formation_energy_with_fermi_level_at_valence_band_top_eV": {"0": 3.26, "-1": 3.35}, "formation_energy_with_fermi_level_in_mid_gap_eV": 2.07, "growth_for_these_energies": {"favours_the_defect": "most", "chemical_potentials_from_elements_at_0_K_eV": {"N": -2.38, "S": -0.58}, "in_equilibrium_with": ["the phases into which the crystal would decompose, in its place", "solid BS from our own calculations", "solid BN from the Materials Project"]}}, "ground_state": {"method": "r²SCAN", "program": "our DFT code", "energy_above_hull_meV_per_atom": 21, "magnetic_order": "none"}, "notes_on_the_results": {"notes": ["Aligned by the mean electrostatic potential, HSE06's valence-band top lies 0.67 eV below r²SCAN's, and its conduction-band bottom 0.08 eV above r²SCAN's, whose gap is 1.82 eV with the supercell's settings. Unless it is said below, a deep level stays put while those edges move, so its depth changes by that edge's shift.", "The level (0/−1) is shallow: no deeper state of its hole was found by a search that began in PBEsol, and a hydrogen-like model with a calculated band mass of 0.57 free-electron masses binds it by roughly 0.089 eV.", "At a charge of −1, it has 2 B at 1.47 Å and 2 Cu at 2.06 Å, where S had 2 B at 1.95 Å and 2 Cu at 2.25 Å.", "These energies put the crystal 21 meV per atom above its competing phases of other formulas, which is within the functional's error, so it is taken as level with them, which narrows the chemical potentials' range or fixes them.", "With the Fermi level at the valence-band top, the formation energy is 4.67 eV at a charge of +1. By these runs that charge is never stable, and in a larger cell the defect may not keep it.", "Only the nearest neighbours are listed, so longer bonds may be left out. HSE06 often makes so wide a gap too narrow, by a few tenths of an eV or, in the widest, by over 2 eV, so levels may lie further from one edge or both than is given, and one just inside the true gap may be missed. The edges' error also passes into the formation energies of charged states, and of those with a shallow or localised carrier."]}, "run_times": {"this_property": ["Our DFT code, r²SCAN single point (8 atoms, 75 k-points): 9 s on 4 vCPUs (AMD EPYC).", "Our DFT code, HSE06 single point with band energies (8 atoms, 75 k-points, bands at 3 k-points): 45 s on 16 vCPUs (AMD EPYC).", "Our DFT code, r²SCAN single point with band energies (8 atoms, 180 k-points, bands at 4 k-points): 15 s on 4 vCPUs (AMD EPYC).", "Our DFT code, r²SCAN DFPT Γ-point phonons, permittivity and Born charges with their ground state (8 atoms, 128 k-points, further k-points of its own for the field's response): 28 s on 16 vCPUs (AMD EPYC).", "pydefect, finite-size charge corrections, 10 runs: 2 to 3 s each on 4 vCPUs, summing to 26 s.", "Its runs, timed or not, include those on the perfect crystal, and any on an element, but not those behind its hull of competing phases."]}}